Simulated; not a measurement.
{"formula": "GeAsSe", "space_group": "Pnna", "property": "a dopant's or impurity's charge states, levels and formation energy", "of": {"defect": "interstitial Mn"}, "series": ["Guests between the atoms in GeAsSe (Pnna)", "Mn between the atoms in different crystals"], "results": {"r²SCAN+rVV10": {"method": {"name": "r²SCAN+rVV10 supercell at one k-point, searched from several starting structures in PBEsol, with more supplied afterwards, corrected for its size, and set against HSE06's band edges, with the energies of the states that are stable or nearly so from a larger supercell of 96 atoms", "program": "VASP 6.6.1 for the supercells and the alignment of the band edges, and our DFT code for the host's permittivities, gap in HSE06 and competing phases, with our own scripts for the search, the relaxations and the size correction", "known_error": "As it's run here, against 10 measured levels of interstitials (all in Si or Ge), this method was 0.08 eV off on average, or 7% of the gap (18% at worst), where guessing mid-gap is 27% off. Any that it didn't find in the gap (2) count as at its edge. That passed our mark. The tests of the method as it's run here weren't blind: the calculation, and our rules for which values count, were refined after results on those cases had been seen, though nothing was fitted to them. Formation energies were checked only for 8 interstitial 3d metals in Si, and were 0.43 eV (16%) from measured ones on average, and mostly too low.", "formation_energies": "They are VASP's, all lowered by 0.03 eV, which is our DFT code's difference from it on single points at a charge of +2, each with its own elements. That is because VASP's PAW files here are lighter."}, "values": {"host_band_gap_in_HSE06_eV": 2.27, "stable_charges": [2, 0, -1, -2], "further_charges_may_be_stable": true, "transition_levels": [{"charges": "+2/0", "above_valence_band_eV": 1.47, "below_conduction_band_eV": 0.8}, {"charges": "0/-1", "above_valence_band_eV": 1.87, "below_conduction_band_eV": 0.4}, {"charges": "-1/-2", "above_valence_band_eV": 2.13, "below_conduction_band_eV": 0.14}], "formation_energy_with_fermi_level_at_valence_band_top_eV": {"+2": -0.55, "+1": 0.97, "0": 2.38, "-1": 4.25, "-2": 6.38, "-3": 8.7, "-4": 11.13}, "formation_energy_with_fermi_level_in_mid_gap_eV": 1.72, "growth_for_these_energies": {"favours_the_defect": "most", "chemical_potentials_from_elements_at_0_K_eV": {"Mn": -1.49}, "in_equilibrium_with": ["solid GeAs from the Materials Project", "solid MnSe from the Materials Project"]}, "unpaired_electrons": {"+2": 5, "0": 5, "-1": 4, "-2": 5}, "capture_of_a_carrier": {"charge_before": 0, "captures": "hole", "zero_phonon_line_eV": 1.4, "relaxation_energy_eV": 0.85, "mean_phonon_energy_meV": null, "huang_rhys_factor": null, "classical_barrier_to_nonradiative_capture_eV": null, "emission_peak_if_radiative_eV": 0.56, "emission_width_at_300_K_eV": null}}, "bader_charges": {"method": "Bader's partition of r²SCAN+rVV10's density in our DFT code, on VASP's structures and spins, in units of e. They are usually much smaller than formal charges.", "by_the_cell's_charge": {"+2": {"guest": 1.15, "nearest_neighbours": [{"element": "Se", "count": 4, "mean_charge": -0.67, "in_the_perfect_crystal": -0.56}]}, "0": {"guest": 0.98, "nearest_neighbours": [{"element": "Ge", "count": 1, "mean_charge": 0.57, "in_the_perfect_crystal": 0.72}, {"element": "As", "count": 2, "mean_charge": -0.33, "in_the_perfect_crystal": -0.15}, {"element": "Se", "count": 2, "mean_charge": -0.69, "in_the_perfect_crystal": -0.55}]}, "−1": {"guest": 0.93, "nearest_neighbours": [{"element": "Ge", "count": 1, "mean_charge": 0.5, "in_the_perfect_crystal": 0.69}, {"element": "As", "count": 2, "mean_charge": -0.34, "in_the_perfect_crystal": -0.15}, {"element": "Se", "count": 2, "mean_charge": -0.7, "in_the_perfect_crystal": -0.55}]}, "−2": {"guest": 0.96, "nearest_neighbours": [{"element": "Ge", "count": 1, "mean_charge": 0.43, "in_the_perfect_crystal": 0.69}, {"element": "As", "count": 2, "mean_charge": -0.35, "in_the_perfect_crystal": -0.15}, {"element": "Se", "count": 2, "mean_charge": -0.72, "in_the_perfect_crystal": -0.55}]}}}, "second_code": {"method": "Our DFT code repeated the stable states in r²SCAN+rVV10 as single points on VASP's structures and spins, with its own PAW files and its own energies of the elements. It then searched each for a lower electronic state, with the spin free and the atoms held. The structures, the band edges, any change in a larger supercell and any hydrogen-like estimate are taken from the first calculation, so those aren't checked.", "levels_above_valence_band": {"(+2/0)": {"VASP_eV": 1.47, "dft_eV": 1.47, "difference_as_percent_of_the_gap": 0.4}, "(0/−1)": {"VASP_eV": 1.87, "dft_eV": 1.89, "difference_as_percent_of_the_gap": 0.6}, "(−1/−2)": {"VASP_eV": 2.13, "dft_eV": 2.13, "difference_as_percent_of_the_gap": 0.0}}, "formation_energy_from_the_elements_in_mid_gap": {"VASP_eV": 0.26, "dft_eV": 0.23, "difference_as_percent": -12.3}, "search_by_charge": {"+2": "It found no state more than 0.05 eV lower.", "0": "It found no state more than 0.05 eV lower.", "−1": "It found no state more than 0.05 eV lower.", "−2": "It found no state more than 0.05 eV lower."}}}, "HSE06": {"method": {"name": "HSE06 supercell at one k-point, with the atoms relaxed from where r²SCAN+rVV10 left them after a search in PBEsol, and corrected for its size, with r²SCAN+rVV10's changes of energy in a larger supercell of 96 atoms", "program": "Our DFT code, after the semilocal runs in VASP 6.6.1, with our own scripts for the search, the relaxations and the size correction", "known_error": "As it's run here, against 9 measured levels of interstitials (all in Si or Ge), this method was 0.13 eV off on average, or 12% of the gap (28% at worst), where guessing mid-gap is 26% off. Any that it didn't find in the gap (2) count as at its edge. That missed our pass mark, since it lacked over a fifth of the levels. It gave no value for 1 more. The tests of the method as it's run here weren't blind: the calculation, and our rules for which values count, were refined after results on those cases had been seen, though nothing was fitted to them."}, "values": {"stable_charges": null, "transition_levels": null}}, "DD-RSH-CAM": {"method": {"name": "DD-RSH-CAM supercell at one k-point, with the atoms relaxed from where r²SCAN+rVV10 left them after a search in PBEsol, and corrected for its size, with r²SCAN+rVV10's changes of energy in a larger supercell of 96 atoms", "program": "Our DFT code, after the semilocal runs in VASP 6.6.1, with our own scripts for the search, the relaxations and the size correction", "known_error": "As it's run here, against 9 measured levels of interstitials (all in Si or Ge), this method was 0.23 eV off on average, or 20% of the gap (54% at worst), and mostly too high, where guessing mid-gap is 26% off. Any that it didn't find in the gap (2) count as at its edge. That missed our pass mark, since it lacked over a fifth of the levels. It gave no value for 1 more. The tests of the method as it's run here weren't blind: the calculation, and our rules for which values count, were refined after results on those cases had been seen, though nothing was fitted to them."}, "values": {"stable_charges": null, "transition_levels": null}}}, "agreement": "This defect has settled charges or levels only in r²SCAN+rVV10, so no other functional confirms them.", "formation_energy_from_the_elements_in_mid_gap": {"about": "The guest comes from its element at 0 K, and any atom that it replaces returns to its own, so no compound limits their chemical potentials. The Fermi level is in the middle of HSE06's gap, and each method has its own lowest charge there. The elements have r²SCAN's structures and magnetic orders in each method, but for weak moments and moves worth under 0.05 eV, and any change that r²SCAN found in a larger supercell is added in each, unless the notes on HSE06 say otherwise. Unless it's noted otherwise, the r²SCAN and rev-vdW-DF2 values are VASP's, shifted by our DFT code's difference from it on single points in r²SCAN. The HSE06 value comes from the same code and supercells as its levels, with no dispersion forces. The rev-vdW-DF2 value comes from single points in VASP on r²SCAN's structures and spins, at each charge within 0.5 eV of the lowest in r²SCAN. HSE06's and rev-vdW-DF2's formation energies haven't been checked against measurements.", "r²SCAN+rVV10": {"program": "VASP, shifted towards our DFT code", "charge": 2, "energy_eV": 0.23}, "HSE06": {"no_value": "It isn't settled in this method."}, "rev-vdW-DF2": {"program": "VASP, shifted towards our DFT code", "charge": 2, "energy_eV": 0.76}, "agreement": {"on_the_sign": "they agree", "spread_eV": 0.53, "spread_as_percent_of_the_mean_size": 107}}, "explaining_quantities": {"about": "These are for the first supercell, and the charges that came out stable, except those whose energy is only an estimate. Each functional relaxes from the last one's structure, and stops once it's predicted to gain under 8 meV more (16 in r²SCAN, after its first step), so distances may be a few hundredths of an Å off its own minimum, or still the last one's. One k-point can split bonds that should be equal, by as much as 6% for a soft centre in a narrow gap, and so a splitting of that size doesn't show a real distortion. A guest's move off its site may be false too. Orbitals are Kohn–Sham ones at the supercell's one k-point, which misses the band edges, and count from that functional's own valence-band top with no correction for the cell's charge, so they aren't transition levels. The nearest atoms needn't all be bonded.", "host_band_edges_on_r²SCAN+rVV10's_structure_with_the_mean_potentials_aligned": {"r²SCAN+rVV10": {"valence_band_top_eV": 0.0, "conduction_band_bottom_eV": 1.8}, "HSE06": {"valence_band_top_eV": -0.23, "conduction_band_bottom_eV": 2.04}}, "host_static_permittivity_in_r²SCAN_principal_values": [7.4, 12.0, 12.9], "r²SCAN+rVV10": {"moments_and_shares": "within VASP's atomic spheres", "by_charge": {"+2": {"nearest_atoms_Å": {"Se": [2.54, 2.56, 2.56, 2.6]}, "largest_move_of_a_host_atom_Å": 0.31, "the_cell's_moment_μB": 5, "moment_on_the_guest_μB": 4.37, "highest_filled_orbital": {"eV": -0.09, "percent_on_the_guest": 2}, "lowest_empty_orbital": {"eV": 1.69, "percent_on_the_guest": 32}}, "0": {"nearest_atoms_Å": {"As": [2.45, 2.7], "Se": [2.52, 2.58], "Ge": [2.81, 3.06]}, "largest_move_of_a_host_atom_Å": 2.17, "the_cell's_moment_μB": 5, "moment_on_the_guest_μB": 4.25, "highest_filled_orbital": {"eV": 0.65, "percent_on_the_guest": 21}, "lowest_empty_orbital": {"eV": 1.86, "percent_on_the_guest": 18}}, "-1": {"nearest_atoms_Å": {"As": [2.43, 2.93], "Ge": [2.56, 3.0], "Se": [2.57, 2.62]}, "largest_move_of_a_host_atom_Å": 1.92, "the_cell's_moment_μB": 4, "moment_on_the_guest_μB": 4.04, "highest_filled_orbital": {"eV": 1.09, "percent_on_the_guest": 17}, "lowest_empty_orbital": {"eV": 1.69, "percent_on_the_guest": 10}}, "-2": {"nearest_atoms_Å": {"As": [2.5, 2.9], "Ge": [2.59, 3.05], "Se": [2.62, 2.67, 3.06]}, "largest_move_of_a_host_atom_Å": 1.91, "the_cell's_moment_μB": 5, "moment_on_the_guest_μB": 4.2, "highest_filled_orbital": {"eV": 1.26, "percent_on_the_guest": 17}, "lowest_empty_orbital": {"eV": 1.82, "percent_on_the_guest": 11}}}}}, "structure": {"host": {"relaxed_in": "r²SCAN+rVV10", "relaxed_by": "our DFT code", "cell": {"a": 5.086, "b": 10.189, "c": 11.909}, "sites": [["Ge", "4c", 0.25, 0, 0.2344], ["Ge", "4d", 0.7054, 0.25, 0.25], ["As", "8e", 0.0785, 0.5855, 0.8689], ["Se", "8e", 0.0714, 0.6565, 0.3899]], "starting_structure": "a measured one from the Crystallography Open Database"}, "defect_in_r²SCAN+rVV10": {"supercell_vectors_Å": [[10.172, 0.0, 0.0], [0.0, 10.189, 0.0], [0.0, 0.0, 11.909]], "the_16_nearest_atoms_from_the_guest_by_charge_Å": {"+2": [["Se", 1.48, -1.72, -1.15], ["Se", 0.56, 1.66, 1.87], ["Se", -1.79, 1.52, -1.04], ["Se", -0.88, -1.69, 1.77], ["Ge", -0.18, -0.05, 3.38], ["Ge", 2.4, -0.05, -2.62], ["Se", 3.18, 1.48, -1.0], ["Ge", -2.74, -0.1, -2.55], ["Ge", -0.34, 2.52, -2.75], ["Ge", -0.03, -2.67, -2.82], ["Se", -3.6, -1.65, -1.01], ["As", 0.7, 0.82, -4.18], ["As", -1.08, -0.93, -4.18], ["As", 0.67, 4.2, -1.26], ["Se", 3.95, -1.61, 1.58], ["As", -1.08, -4.27, -1.29]], "0": [["As", 1.53, 0.21, -1.9], ["Se", -1.42, 1.02, 1.81], ["Se", 0.89, -1.75, 1.67], ["As", -1.96, -1.45, -1.16], ["Ge", -1.68, -1.55, 1.64], ["Ge", 2.4, 1.88, -0.28], ["Ge", -2.84, 1.88, 0.05], ["Se", -1.32, 2.75, -1.58], ["Ge", 1.86, -3.11, -0.06], ["As", 3.08, -1.62, -1.6], ["As", 1.31, 3.5, 1.3], ["As", -3.77, 0.17, -1.44], ["Se", 3.76, 0.97, 1.48], ["Se", 0.31, -4.06, -1.59], ["Ge", -0.45, 4.42, -0.15], ["Se", 1.21, 1.02, 4.27]], "-1": [["As", 1.35, -0.26, -2.0], ["Ge", 1.91, 1.68, 0.29], ["Se", -1.55, 0.79, 1.89], ["Se", 0.77, -1.78, 1.76], ["As", -2.16, -1.68, -1.02], ["Ge", -1.78, -1.73, 1.69], ["Se", -1.43, 2.59, -1.36], ["Ge", -3.02, 1.68, 0.19], ["Ge", 1.71, -3.3, 0.16], ["As", 2.95, -1.93, -1.46], ["As", 1.07, 3.48, 1.77], ["Se", 3.62, 0.79, 1.77], ["As", -3.96, -0.02, -1.29], ["Ge", -0.64, 4.24, 0.18], ["Se", 0.07, -4.24, -1.29], ["Se", 3.25, 2.69, -1.43]], "-2": [["As", 1.41, -0.29, -2.04], ["Ge", 1.95, 1.63, 0.5], ["Se", -1.56, 0.68, 2.0], ["Se", 0.84, -1.78, 1.8], ["As", -2.11, -1.74, -0.97], ["Ge", -1.71, -1.83, 1.73], ["Se", -1.32, 2.47, -1.22], ["Ge", -2.98, 1.59, 0.28], ["Ge", 1.76, -3.32, 0.22], ["As", 3.0, -1.97, -1.42], ["As", -3.91, -0.08, -1.24], ["As", 1.16, 3.5, 1.89], ["Ge", -0.56, 4.18, 0.29], ["As", 0.31, -1.6, -3.91], ["Se", 3.77, 0.76, 1.88], ["Se", 3.26, 2.6, -1.29]]}}}, "notes": {"on all the methods": ["Charges from +3 to −5 were calculated, in a supercell of 48 atoms whose images lie 10.2 Å apart. There, at one mean-value k-point, away from Γ, VASP relaxed 272 defect structures with PBEsol, and then, with r²SCAN+rVV10, the best at each charge that the defect held. A relaxation stops, often at its first step in the second functional, once it is predicted to gain under 4 meV more in the first or 8 meV in the second (16 after its first step), and that gain is counted. One that runs out of steps may have up to 50 meV left. The size correction (after Kumagai and Oba) uses a static permittivity of 7.4 to 12.9 by axis. Of the structures in PBEsol, 168 began from random places, at charges of +2, +1, 0, −1, −2, −3 and −4, and 33 of these came to no usable end. An earlier best structure at each such charge was also relaxed further in PBEsol, towards a tolerance of 0.2 meV. Where PBEsol left other forms near the best there, the lowest few were relaxed in r²SCAN+rVV10 too. Last, eleven in PBEsol began from the best structure of a nearby charge. That stage, with its finds carried to nearby charges, lowered the first supercell's own state by 0.26 eV at +2 and 0.11 eV at 0. Since the first supercell's size can decide between close structures, eleven more of them, at charges of +2, +1, 0, −1, −2 and −3, were relaxed in r²SCAN+rVV10 in a larger one too. No clearly lower state came of that. After all that, three more structures were supplied, since other runs of ours suggested a lower state or a further stable charge. At 0, −1 and −2 there were three that we had reached by relaxations, at this charge or others, from a structure that our searches by DFT had found for another guest in this crystal. Each was relaxed in r²SCAN+rVV10 in the first supercell and, if it was sound there, in the larger one, which decides. That lowered r²SCAN+rVV10's own state by 0.13 eV at 0, 0.27 eV at −1 and 0.21 eV at −2. Each form that we had reached so was also tried in PBEsol at any nearby charge where it seemed promising, and only the best were supplied.", "But for what was supplied, only its likeliest places and some random ones were calculated, so a lower one may have been missed.", "A guest that takes a host atom's site, and leaves that atom between the others, can count as this defect too, but the search often misses such forms. The values aren't compared with those of the two as separate defects, which may cost less.", "Every value leaves out spin–orbit coupling, which in r²SCAN+rVV10 narrows the host's gap by 0.02 eV (1%).", "The host was relaxed with its symmetry kept. On a coarser k-mesh that both codes took, VASP's gap with the supercell's PAW files differs from our DFT code's in HSE06 by −0.019 eV (−0.8%), and in DD-RSH-CAM by −0.036 eV (−1.5%).", "DD-RSH-CAM's share of exact exchange comes from the electronic permittivity in r²SCAN, and wasn't made self-consistent. Fitted to the screening in the random-phase approximation on r²SCAN's bands, its inverse range is 1.19 Å⁻¹.", "The search can still miss a lower structure. In 91 settled defects of a random sample, twelve further random starting structures at each charge that they held lowered the least energy at some Fermi level by over 0.1 eV in 11, in r²SCAN's first supercell. The median of those falls was 0.4 eV (17% of the gap), and the largest 1.9 eV. Counting unstable charges too, 27 of 424 states fell by over 0.1 eV. This record's search had one more round than was tested there, and how often that still misses a structure wasn't measured.", "At a charge of +2 and 0, the search's last stage replaced its earlier state, for a gain of under 0.5 eV. That earlier state could still be the lower in a larger supercell or a hybrid.", "To scale any error here, 0.1 eV is 4.4% of this crystal's gap in HSE06. The tests and other runs of ours that the methods' notes cite mostly used earlier builds of the programs."], "on r²SCAN+rVV10": ["Aligned by the mean electrostatic potential, HSE06's valence-band top lies 0.23 eV below r²SCAN+rVV10's, and its conduction-band bottom 0.24 eV above r²SCAN+rVV10's, whose gap is 1.80 eV with the supercell's settings. Unless it is said below, a deep level stays put while those edges move, so its depth changes by that edge's shift.", "With r²SCAN+rVV10, VASP also relaxed the states that are stable or nearly so in a larger supercell, of 96 atoms whose images lie 14.4 Å apart, and corrected them likewise. That changed their energies by +0.19 eV at +2, +0.07 eV at +1, −0.04 eV at 0, +0.07 eV at −1, +0.34 eV at −2, +0.17 eV at −3 and +0.30 eV at −4. The results include those changes, while the structures and the relaxation that follows a capture are the first cell's. Any other charge takes the change of the nearest one that was repeated. Counting from the valence-band top, the first cell alone gave (+2/0) at 1.58 eV; (0/−1) at 1.77 eV; (−1/−2) at 1.85 eV. A still larger cell might move (+2/0), (0/−1), (−1/−2) and the formation energy by up to as much again, either way.", "The level (+2/0) takes more than one electron at once, but there the charge +1 lies 0.06 eV higher, so near that a negative U isn't shown.", "At a charge of +2, with five unpaired electrons and 96% of the atoms' spin on one Mn, it has 4 Se at 2.54 to 2.60 Å. At a charge of 0, with five unpaired electrons and 94% of the atoms' spin on one Mn, it has 2 As at 2.45 to 2.70 Å, 2 Se at 2.52 to 2.58 Å and 1 Ge at 2.81 Å, and one Ge atom has moved 2.2 Å away from it. At a charge of −1, with four unpaired electrons and 89% of the atoms' spin on one Mn, it has 2 As at 2.43 to 2.93 Å, 1 Ge at 2.56 Å and 2 Se at 2.57 to 2.62 Å, and one Ge atom has moved 1.9 Å away from it. At a charge of −2, with five unpaired electrons and 92% of the atoms' spin on one Mn, it has 2 As at 2.50 to 2.90 Å, 1 Ge at 2.59 Å and 2 Se at 2.62 to 2.67 Å, and one Ge atom has moved 1.9 Å away from it.", "From its element at 0 K, whatever else that would form, it costs 1.49 eV less.", "At a charge of 0 the defect can capture a hole from the valence-band top, which frees 1.40 eV. The atoms then rearrange, by 29.3 amu^½ Å in mass-weighted distance, and give 0.85 eV to phonons, so the emission peaks at 0.56 eV. An atom moves by 1.5 Å or more, even to the nearest copy of the final structure. Any error in HSE06's gap passes into these energies. So this capture's relaxation may include a step from one well to another, which one pair of parabolas doesn't describe, and no phonon energy, Huang–Rhys factor, barrier or width is given. The two charges' structures weren't found in matching places and orientations, and copies that are alike in the crystal can differ in energy in this supercell at its one k-point. So the final state was relaxed again from its copy nearest the initial structure, and ended 0.11 eV higher. The relaxation above is to the state as first found, and is unsure by at least that difference, which is 13% of it. This capture is at the level (+1/0), 1.40 eV above the valence-band top and 0.87 eV below the conduction-band bottom. That isn't among the levels above, since the state at a charge of +1 misses being stable by 0.06 eV where it comes nearest. In that state, with four unpaired electrons and 91% of the atoms' spin on one Mn, it has 4 Se at 2.56 to 2.75 Å and 2 Ge at 2.60 to 3.02 Å. This isn't the light of a transition within Mn's own d or f shells, which wasn't calculated. In our tests of an earlier version of this method in GaN, emission peaks were 0.15 to 0.9 eV too low, or 4 to 26% of its gap.", "At a charge of −1, −3, −4 and −5 at least one starting structure didn't settle, or moved atoms too far out for this cell, and is left out. Where Mn has a partly filled d or f shell, its levels are less sure, since r²SCAN misplaces such a shell. That near the conduction-band bottom, and at so high a charge, (−1/−2) may not lie in the gap at all, given the error of the correction for the cell's size.", "These numbers aren't settled, and are only for information. With the Fermi level at the valence-band top, the formation energy came out at 14.57 eV at a charge of −5.", "With the Fermi level less than 0.28 eV above the valence-band top its energy is below zero, so it would form until it had pushed the Fermi level back.", "At a charge of −3 and −4, where it isn't stable, the last carriers may be the band's own, which only so small a cell holds near the defect. The level (−1/−2) lies inside r²SCAN's own conduction band, and would leave the gap if it moved with that edge to HSE06's.", "The chemical potentials rest on energies at 0 K in r²SCAN+rVV10, by our DFT code, of the elements, the host and any competing phases, each relaxed within its symmetry and searched for lower magnetic states in small cells. Those phases were picked from lists of known and predicted crystals by earlier calculations and learned potentials' estimates, so one may have been missed. Unmeasured cells that seem to be only the host with a little of the guest weren't counted.", "At a charge of 0 it has pushed one Ge so far that it may have taken that atom's site, and left that atom as the interstitial. The two may then cost less apart.", "Only the nearest neighbours are listed, so longer bonds may be left out."], "on HSE06": ["Our DFT code then relaxed the perfect cell and ten of the defect's structures in HSE06, on the same lattice but without dispersion forces. The perfect cell's atoms moved by up to 0.03 Å, which gained 0.04 eV, and the defect's structures were given the same moves beforehand. The valence-band top and the gap of 2.29 eV are HSE06's by our DFT code for the crystal's own cell, whose atoms were relaxed likewise, but on a k-mesh and with its symmetry kept. That widened the gap by 0.02 eV.", "At each structure's end our DFT code searched for a lower electronic state, with the net spin free. The atoms were held in that search, so it can miss a state that is lower only once they have moved. For the states that count it found none more than 0.03 eV lower.", "This hybrid was run on no supplied structure.", "With r²SCAN+rVV10, VASP also relaxed the states that are stable or nearly so in a larger supercell, of 96 atoms whose images lie 14.4 Å apart, and corrected them likewise. That changed their energies by +0.19 eV at +2, +0.07 eV at +1, −0.04 eV at 0, +0.07 eV at −1, +0.34 eV at −2, +0.17 eV at −3 and +0.30 eV at −4. HSE06 wasn't run in that cell, and its energies at those charges are given the same changes. A still larger cell might move a level by up to as much again, either way. Any other charge takes the change of the nearest one that was repeated. But the hybrid's state takes +0.05 eV at 0, +0.01 eV at −1 and +0.09 eV at −2 instead, which is r²SCAN+rVV10's change for another of its structures or spins.", "Its levels in HSE06 aren't settled, since not every run finished soundly.", "Counting from the valence-band top, the study from r²SCAN+rVV10's energies, in HSE06's gap of 2.27 eV on r²SCAN's structure, has (+2/0) at 1.46 eV; (0/−1) at 1.87 eV; (−1/−2) at 2.13 eV.", "These further numbers aren't settled. A state at a charge of −4 isn't counted, since in the hybrid even the atoms far from the defect moved a long way. If it is counted, then by HSE06's own states, at +2, +1, 0, −1, −2, −3, −4 and −5, (+2/0) lies 0.65 eV below the conduction-band bottom, (0/−3) lies 0.12 eV below the conduction-band bottom and the uncounted state at a charge of −4 misses being stable by 0.05 eV."], "on DD-RSH-CAM": ["Our DFT code then relaxed the perfect cell and ten of the defect's structures in DD-RSH-CAM, on the same lattice but without dispersion forces. The perfect cell's atoms moved by up to 0.02 Å, which gained 0.03 eV, and the defect's structures were given the same moves beforehand. The valence-band top and the gap of 2.46 eV are DD-RSH-CAM's by our DFT code for the crystal's own cell, whose atoms were relaxed likewise, but on a k-mesh and with its symmetry kept. That widened the gap by 0.01 eV. DD-RSH-CAM's share of exact exchange falls from 100% at short range to 12% at long range, which is the inverse of the crystal's electronic permittivity, and is half way between at 0.4 Å.", "At each structure's end our DFT code searched for a lower electronic state, with the net spin free. The atoms were held in that search, so it can miss a state that is lower only once they have moved. For the states that count it found none more than 0.03 eV lower.", "This hybrid was run on no supplied structure.", "With r²SCAN+rVV10, VASP also relaxed the states that are stable or nearly so in a larger supercell, of 96 atoms whose images lie 14.4 Å apart, and corrected them likewise. That changed their energies by +0.19 eV at +2, +0.07 eV at +1, −0.04 eV at 0, +0.07 eV at −1, +0.34 eV at −2, +0.17 eV at −3 and +0.30 eV at −4. DD-RSH-CAM wasn't run in that cell, and its energies at those charges are given the same changes. A still larger cell might move a level by up to as much again, either way. Any other charge takes the change of the nearest one that was repeated. But the hybrid's state takes +0.05 eV at 0 and +0.01 eV at −1 instead, which is r²SCAN+rVV10's change for another of its structures or spins.", "Its levels in DD-RSH-CAM aren't settled, since not every run finished soundly.", "Counting from the valence-band top, the study from r²SCAN+rVV10's energies, in HSE06's gap of 2.3 eV, has (+2/0) at 1.46 eV; (0/−1) at 1.87 eV; (−1/−2) at 2.13 eV. That puts (+2/0) 0.80 eV, (0/−1) 0.40 eV and (−1/−2) 0.14 eV below HSE06's conduction-band bottom.", "These further numbers aren't settled. States at a charge of −2 and −4 aren't counted, since in the hybrid even the atoms far from the defect moved a long way. A state at a charge of −2 isn't counted, since another spin lies well below it, for which there is no sound result. If they are counted, then by DD-RSH-CAM's own states, at +2, +1, 0, −1, −2, −3, −4 and −5, (+2/0) lies 0.74 eV below the conduction-band bottom, (0/−2) lies 0.35 eV below the conduction-band bottom, (−2/−4) lies 0.03 eV below the conduction-band bottom and the uncounted state at a charge of −2 misses being stable by 0.45 eV."]}, "run_times": ["HSE06 single point, with a search for lower states, in our DFT code (48 atoms): 754 s on 8 vCPUs (Intel Xeon).", "HSE06 relaxation, with a search for lower states, in our DFT code, 11 runs (48 to 49 atoms): 296 to 2,320 s each on 8 vCPUs (AMD EPYC, Intel Xeon).", "HSE06 band edges of the host in our DFT code, 2 runs (24 atoms): 48 to 101 s each on 16 vCPUs (AMD EPYC, Intel Xeon).", "HSE06 relaxation of the host's own cell in our DFT code (24 atoms): 262 s on 8 vCPUs (Intel Xeon).", "DD-RSH-CAM single point, with a search for lower states, in our DFT code (48 atoms): 307 s on 8 vCPUs (AMD EPYC).", "DD-RSH-CAM relaxation, with a search for lower states, in our DFT code, 11 runs (48 to 49 atoms): 1,066 to 3,009 s each on 8 vCPUs (AMD EPYC, Intel Xeon).", "DD-RSH-CAM band edges of the host in our DFT code, 2 runs (24 atoms): 71 to 230 s each on 16 vCPUs (AMD EPYC, Intel Xeon).", "DD-RSH-CAM relaxation of the host's own cell in our DFT code (24 atoms): 362 s on 8 vCPUs (Intel Xeon).", "r²SCAN+rVV10 single point, with a search for lower states, in our DFT code, 5 runs (48 to 49 atoms): 45 to 192 s each on 8 vCPUs (AMD EPYC, AMD EPYC 9755, Intel Xeon).", "r²SCAN+rVV10 single point of a reference in our DFT code (29 atoms): 79 s on 8 vCPUs (AMD EPYC)."]}